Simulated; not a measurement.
{"formula": "C4H14MnN8O6", "space_group": "P-1", "property": "Bader charges", "method": {"name": "r²SCAN+rVV10, with Bader's analysis of the density", "program": "our DFT code", "known_error": "In our tests on over 100 crystals, our DFT code's and VASP's mean charges of an element differed by 0.01 e in the median, and by about 0.3 e at most, in perchlorates, where our DFT code's match a calculation with all the electrons."}, "notes": ["Sites are numbered by element in the order of the structure's list, and are given only where an element's atoms differ by 0.05 e or more.", "A Bader charge is not an oxidation state: in a salt it's usually smaller, and in an alloy it also counts how the atoms share the space.", "Our own script averages the atoms' charges, and gives any maximum of the density on a bond between two like atoms of a non-metal or metalloid to those atoms.", "The remaining notes are on the crystal's structure and ground state.", "Without a U, the gap in r²SCAN+rVV10 of a compound with moments on an open d shell can be several times too narrow.", "r²SCAN+rVV10 can choose the wrong magnetic order, or give one to a crystal that really has none."], "caution": "The crystal's structure or ground state is in some doubt; see the notes after the results.", "values": {"mean_charges_e": {"Mn": 1.59, "C": 1.26, "O": -1.29, "N": -0.85, "H": 0.56}, "charges_of_unlike_sites_e": {"C1": 1.05, "C2": 1.48, "N1": -1.32, "N2": -0.76, "N3": -0.74, "N4": -0.58, "H1": 0.64, "H2": 0.64, "H3": 0.15, "H4": 0.64, "H5": 0.62, "H6": 0.64, "H7": 0.63}, "mean_basin_volumes_Å3": {"Mn": 10.2, "C": 7.6, "O": 18.0, "N": 14.4, "H": 2.3}}, "structure": {"cell": {"a": 6.214, "b": 7.186, "c": 7.881, "alpha": 71.02, "beta": 74.94, "gamma": 69.89}, "sites": [["Mn", "1a", 0, 0, 0], ["C", "2i", 0.1387, 0.7059, 0.3706], ["C", "2i", 0.208, 0.1317, 0.555], ["O", "2i", 0.1432, 0.1863, 0.069], ["O", "2i", 0.3572, 0.7915, 0.9362], ["O", "2i", 0.3315, 0.4672, 0.8327], ["N", "2i", 0.0473, 0.1672, 0.7042], ["N", "2i", 0.0989, 0.6667, 0.5517], ["N", "2i", 0.1232, 0.2295, 0.3997], ["N", "2i", 0.4294, 0.0067, 0.5737], ["H", "2i", 0.1466, 0.1966, 0.1912], ["H", "2i", 0.1893, 0.304, 0.9783], ["H", "2i", 0.3049, 0.6398, 0.2959], ["H", "2i", 0.2541, 0.5312, 0.7219], ["H", "2i", 0.3211, 0.5833, 0.8764], ["H", "2i", 0.4703, 0.7364, 0.0187], ["H", "2i", 0.4307, 0.8609, 0.8162]], "relaxed_in": "r²SCAN+rVV10", "starting_structure": "a measured one from the Crystallography Open Database"}, "ground_state": {"method": "r²SCAN+rVV10", "program": "our DFT code", "energy_above_hull_meV_per_atom": 185, "magnetic_order": "ferromagnetic", "kind_of_order_is_decided_in_this_method": false}, "notes_on_the_results": {"notes": ["The basins leave out 4% of the cell, where the density is under 0.001 electrons per bohr³.", "The remaining notes are on the crystal's structure and ground state.", "The magnetic order is undecided, since the lowest states are too close to rank with confidence.", "The gap depends on the order: in r²SCAN+rVV10 and on the same k-points, another state, with opposed spins and no net moment, has a gap that is 0.08 eV wider."]}, "run_times": {"this_property": ["Our DFT code, r²SCAN+rVV10 single point with Bader charges (33 atoms, 144 k-points, spin-polarised): 62 s on 16 vCPUs (AMD EPYC)."]}}